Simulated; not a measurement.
{"formula": "Tl2BiW3O12", "space_group": "R-3m", "property": "band gap", "method": {"name": "HSE06, without phonons or spin–orbit coupling", "program": "dft", "known_error": "We have no test on such magnets, and in our tests on 44 magnetic insulators of 3d metals HSE06 missed the measured gap by 0.7 eV on average."}, "notes": ["The least direct gap is taken within one spin.", "Spin–orbit coupling, which is left out, may narrow or close this gap.", "In our tests on 266 insulators with bismuth, it took 0.45 eV off the gap in the median, and up to 1.7.", "HSE06's band edges were sought on its k-mesh, at points where the ground state's bands lie at or near their edges, and where its own levels pointed to a narrower gap. So a place that symmetry doesn't fix is usually taken from those bands, and is only rough.", "HSE06 with spin–orbit coupling isn't set up here for magnets.", "Coordinates of k are in the reciprocal axes of the conventional cell.", "The remaining notes are on the crystal's structure and ground state.", "Without a U, r²SCAN can turn an insulating oxide or halide with moments into a metal.", "r²SCAN can give a metal moments that are too large, or that the real one lacks, and can choose the wrong order."], "caution": "The crystal's structure or ground state is in some doubt; see the notes after the results.", "values": {"band_gap_eV": 0.34, "gap_type": "between opposite spins", "valence_top_at": "zone-boundary point k = (0, 0, 1.5)", "conduction_bottom_at": "near k = (0.42, 0.14, 0.42)", "least_direct_gap_eV": 2.06, "least_direct_gap_at": "zone-boundary point k = (0, 0, 1.5)", "band_gap_with_spin_orbit_eV": null, "sizes_of_the_largest_moments_within_atomic_spheres_μB": {"Bi": 0.13, "O": 0.11}}, "structure": {"cell": {"a": 7.366, "c": 18.517}, "sites": [["Tl", "6c", 0, 0, 0.346], ["Bi", "3a", 0, 0, 0], ["W", "9d", 0.5, 0, 0.5], ["O", "18h", 0.1201, 0.8799, 0.1772], ["O", "18h", 0.147, 0.853, 0.9348]], "relaxed_in": "r²SCAN", "starting_structure": "a calculated one from the Alexandria database"}, "ground_state": {"method": "r²SCAN", "program": "dft", "energy_above_hull_meV_per_atom": 92, "band_gap_eV": 0.0, "band_gap_with_spin_orbit_eV": 0.0, "magnetic_order": "ferromagnetic", "kind_of_order_is_decided_in_this_method": false}, "notes_on_the_results": {"notes": ["The valence top is in the majority spin, and the conduction bottom in the other.", "The remaining notes are on the crystal's structure and ground state.", "The magnetic order is undecided, since the lowest states are too close to rank with confidence.", "The ground state's Fermi level lies about 0.4 eV above a gap of about 1.0 eV, with 1 electron between them for every 18 atoms, and about 0.7 eV below a gap of about 0.9 eV, with 1 hole between them for every 18 atoms."]}, "run_times": {"this_property": ["HSE06 single point with band energies, 2 runs (18 atoms, 4×4×4 k-mesh, spin-polarised): 87 s (bands at 3 k-points) and 2.0 min (bands at 5 k-points) on 16 vCPUs (Intel Xeon).", "PBEsol+U single point (18 atoms, 2×2×2 k-mesh, spin-polarised): 9 s on 4 vCPUs (Intel Xeon).", "HSE06 single point (18 atoms, 4×4×4 k-mesh, spin-polarised): 70 s on 16 vCPUs (Intel Xeon).", "Together these used 75 vCPU-minutes."]}}